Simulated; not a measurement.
{"formula": "C6H10NNaO9S", "space_group": "P-1", "property": "band gap", "method": {"name": "HSE06, without phonons or spin–orbit coupling, but for the values that name the coupling", "program": "dft", "known_error": "In our tests on 150 semiconductors to which it gave 1 to 4 eV, HSE06 missed the measured gap by 0.3 eV on average, and was up to about 1 eV too narrow in ionic ones."}, "notes": ["Coordinates of k are in the reciprocal axes of the conventional cell."], "structure": {"cell": {"a": 5.352, "b": 7.835, "c": 12.513, "alpha": 95.85, "beta": 94.92, "gamma": 96.77}, "sites": [["Na", "2i", 0.0707, 0.2867, 0.166], ["C", "2i", 0.2271, 0.844, 0.3954], ["C", "2i", 0.3102, 0.778, 0.301], ["C", "2i", 0.3443, 0.8188, 0.4967], ["C", "2i", 0.3617, 0.3436, 0.5994], ["C", "2i", 0.445, 0.275, 0.5029], ["C", "2i", 0.4838, 0.3176, 0.6964], ["O", "2i", 0.131, 0.7378, 0.0154], ["O", "2i", 0.1387, 0.397, 0.4077], ["O", "2i", 0.1877, 0.5086, 0.7917], ["O", "2i", 0.2441, 0.8878, 0.581], ["O", "2i", 0.2583, 0.9123, 0.7934], ["O", "2i", 0.308, 0.0875, 0.0711], ["O", "2i", 0.2941, 0.2547, 0.874], ["O", "2i", 0.367, 0.2349, 0.3181], ["O", "2i", 0.3869, 0.4972, 0.1194], ["N", "2i", 0.3079, 0.3048, 0.4046], ["H", "2i", -0.0179, 0.7252, 0.0554], ["H", "2i", 0.0684, 0.9182, 0.3952], ["H", "2i", 0.2319, 0.6503, 0.0393], ["H", "2i", 0.2156, 0.7992, 0.2243], ["H", "2i", 0.2027, 0.4171, 0.5963], ["H", "2i", 0.2518, 0.965, 0.0459], ["H", "2i", 0.2497, 0.0353, 0.8105], ["H", "2i", 0.3207, 0.8684, 0.653], ["H", "2i", 0.346, 0.1426, 0.0074], ["H", "2i", 0.4106, 0.8949, 0.8386], ["S", "2i", 0.3861, 0.406, 0.8193]], "relaxed_in": "r²SCAN+rVV10", "starting_structure": "a measured one from the Crystallography Open Database"}, "values": {"band_gap_eV": 3.35, "gap_type": "direct", "valence_top_at": "zone-boundary point k = (0.5, −0.5, 0)", "conduction_bottom_at": "zone-boundary point k = (0.5, −0.5, 0)", "least_direct_gap_eV": 3.35, "band_gap_with_spin_orbit_eV": 3.35}, "ground_state": {"method": "r²SCAN+rVV10", "program": "dft", "energy_above_hull_meV_per_atom": 244, "band_gap_eV": 2.54, "magnetic_order": "none"}, "notes_on_the_results": {"notes": ["The conduction bands are as low at a point near k = (0.39, 0.32, −0.43), to within 0.01 eV.", "Spin–orbit coupling doesn't change the gap in r²SCAN on this structure, and so is taken not to change HSE06's.", "The remaining notes are on the crystal's structure and ground state.", "Its volume ends 7% smaller than in the measured structure from which it began. The calculation leaves out thermal and zero-point expansion."]}, "run_times": {"this_property": ["HSE06 single point with band energies (56 atoms, 18 k-points, bands at 7 k-points): 46 s on 32 vCPUs (AMD EPYC).", "r²SCAN single point, 2 runs (56 atoms): 11 s (18 k-points) and 19 s (80 k-points) on 16 vCPUs (AMD EPYC).", "r²SCAN single point with band energies, 2 runs (56 atoms, 18 k-points): 23 s (bands at 38 k-points) and 29 s (bands at 111 k-points) on 16 vCPUs (AMD EPYC).", "r²SCAN+SOC single point with band energies (56 atoms, 18 k-points, with a search for the band edges over many further k-points): 45 s on 16 vCPUs (AMD EPYC).", "Together these used 58 vCPU-minutes.", "Of these, the runs added for a study of the band edges with spin–orbit coupling (methods run: r²SCAN, r²SCAN+SOC) used 34 vCPU-minutes.", "A calculation may also rest on runs that weren't added for it."]}}